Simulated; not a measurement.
{"formula": "Ta3VB8", "space_group": "P6/mmm", "property": "orbital make-up of the electronic states", "method": {"name": "r²SCAN, with Löwdin's projections of the states", "program": "our DFT code", "known_error": "In our tests on 61 crystals, our DFT code and VASP agreed within 0.05 eV on a centre and 1 point on a share nine times in ten, but another choice of orbitals often changes a share by 10 to 60% of itself, and typically moves a centre by 0.1 eV, or by 0.3 for an early metal's d and 0.7 for a metal's p."}, "notes": ["Our DFT code projects the states on free atoms' orbitals, made orthogonal by Löwdin's method, and our own script averages over energy, so counts and shares are approximate.", "A shell's centre is the mean energy of the middle 80% of its filled states, over all its element's atoms, and its marks are the means around their 10% and 90% points. Its count includes its share of the bonds, so a formally empty shell has one too.", "Energies are from the Fermi level, and states are counted down to −17 eV. A shell may have gaps between its marks, so its centre is a mean and needn't be a level. Weight in a distant band can pull a mark far out, and the centre too.", "Densities of states are of both spins, and are converged to about 5%, except beside narrow peaks and in dips. Those at the Fermi level are averaged over about 0.1 eV, so beside a steep edge they take in its tail.", "The rest of the states lies in shells that aren't named, such as most elements' outer s, or in no orbital, as between the atoms. Most metals' empty p shells aren't projected on, so their neighbours' counts and shares take in part of that weight.", "These states are calculated without spin–orbit coupling, which would split Ta 5d."], "caution": "The crystal's structure or ground state is in some doubt; see the notes after the results.", "structure": {"cell": {"a": 3.068, "c": 12.931}, "sites": [["Ta", "1a", 0, 0, 0], ["Ta", "2e", 0, 0, 0.2572], ["V", "1b", 0, 0, 0.5], ["B", "4h", "1/3", "2/3", 0.1289], ["B", "4h", "1/3", "2/3", 0.385]], "relaxed_in": "r²SCAN", "starting_structure": "a calculated one, made by putting other elements into a structure from the Materials Project or the Crystallography Open Database and relaxing it with the learned potential PET-OMat"}, "values": {"filled_shells": {"Ta 5d": {"electrons_per_atom": 3.9, "centre_eV": -5.06, "lower_mark_eV": -10.7, "upper_mark_eV": -0.9}, "V 3d": {"electrons_per_atom": 3.9, "centre_eV": -3.32, "lower_mark_eV": -8.0, "upper_mark_eV": -0.4}, "B 2p": {"electrons_per_atom": 2.5, "centre_eV": -6.71, "lower_mark_eV": -11.5, "upper_mark_eV": -3.5}}, "states_at_the_fermi_level_per_eV_per_atom": 0.34, "mean_states_per_eV_per_atom_in_ranges_from_the_fermi_level": {"−1.5 to 0 eV": 0.21, "−0.3 to 0 eV": 0.3, "0 to 0.3 eV": 0.39, "0 to 1.5 eV": 0.47}, "shares_at_the_fermi_level_percent": {"Ta 5d": 43, "V 3d": 31, "B 2p": 22, "the rest": 4}, "states_at_the_fermi_level_per_eV_per_atom_of_its_element": {"Ta 5d": 0.58, "V 3d": 1.29, "B 2p": 0.11}}, "ground_state": {"method": "r²SCAN", "program": "our DFT code", "energy_above_hull_meV_per_atom": 54, "magnetic_order": "antiferromagnetic", "kind_of_order_is_decided_in_this_method": false}, "notes_on_the_results": {"notes": ["Within 1.5 eV of the Fermi level the density of states, per eV and atom and averaged over about 0.1 eV, is highest (0.64) at +0.90 eV. Within 1.5 eV of the Fermi level it is lowest (0.11) at the lower end of that range.", "The remaining notes are on the crystal's structure and ground state.", "The magnetic order is undecided, since the lowest states are too close to rank with confidence. Only some starts reach its moments, and DFT often gives such a metal moments that the real one lacks, so this one's may not be real."]}, "run_times": {"this_property": ["Our DFT code, r²SCAN single point with density of states, 2 runs (24 atoms, 1,365-point k-mesh for the density of states, spin-polarised): 62 s (252 k-points) and 1.9 min (850 k-points) on 16 vCPUs (AMD EPYC)."]}}